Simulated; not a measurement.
{"formula": "YCuAu4Zn2", "space_group": "R-3m", "property": "optical response and colour of a metal", "method": {"name": "r²SCAN", "program": "dft", "known_error": "In our tests on 21 metals, its reflectance near 633 nm missed the measured one by 4 percentage points in the median, but by 19 to 28 in copper, TiN and AuAl₂, and in an earlier test by 38 in VN."}, "notes": ["The spectrum is that of independent particles, without local fields or spin–orbit coupling. The free electrons' damping isn't calculated, but taken as 0.1 eV. The transitions between bands are smeared by 0.1 eV, and their lifetimes, which would smooth peaks and dips, are left out.", "A reflectance is a flat surface's at normal incidence, and the colour is that of its mirror reflection in daylight. They and ε are means over polarisations. The film is free-standing and has that mean ε, and the sunlight is AM1.5G. The sphere is far smaller than the wavelength, and a value for a range is a mean over photon energy. The dip is the lowest clear local minimum from 390 to 750 nm, and its place is only rough.", "r²SCAN puts the filled d bands of Au too high, so any transitions from them begin too low, in a true metal by some tenths of an eV.", "The lowest plasmon is taken as the first energy at which ε₁ rises through zero with an ε₂ under 2, or under 5 if that zero is sharp. The strongest peak of energy loss can lie far higher. Over 8 eV ε₁ often grazes zero, so the plasmon can be many eV wide, and another zero could have counted. Its energy hasn't been tested against measurement."], "values": {"unscreened_plasma_energy_of_free_electrons_eV": 6.07, "least_unscreened_plasma_energy_over_polarisations_eV": 4.25, "polarisation_of_plasmon_and_onset": "across c", "lowest_plasmon_eV": 11.51, "interband_onset_eV": null, "reflectance_percent": {"450 nm": 65, "550 nm": 68, "633 nm": 78, "650 nm": 78}, "permittivity_at_633_nm": {"ε1": -18, "ε2": 14}, "dip_in_reflectance": {"wavelength_nm": 510, "reflectance_percent": 62}, "interband_ε2": {"0.5 eV": 39, "0.75 eV": 47, "1 eV": 51, "1.25 eV": 34, "1.5 eV": 29, "2 eV": 12, "3 eV": 5.6, "5 eV": 5.3}, "plasmonic_quality_−ε1/ε2_at_633_nm": 1.3, "colour_CIELAB": {"L*": 87, "a*": 6, "b*": 5, "C*": 8}, "sunlight_absorbed_by_an_opaque_piece_percent": 28, "daylight_through_a_10_nm_film_percent": 31, "width_of_hyperbolic_range_eV": 0.0, "absorption_of_a_small_sphere_in_water_um2_per_um3": {"400 to 700 nm": 24, "700 to 1350 nm": 3.0}, "mean_interband_ε2_from_800_to_2500_nm": 41}, "structure": {"cell": {"a": 4.383, "c": 25.537}, "sites": [["Y", "3a", 0, 0, 0], ["Cu", "3b", 0, 0, 0.5], ["Au", "6c", 0, 0, 0.131], ["Au", "6c", 0, 0, 0.3974], ["Zn", "6c", 0, 0, 0.2397]], "relaxed_in": "r²SCAN", "starting_structure": "a calculated one from the Alexandria database"}, "ground_state": {"method": "r²SCAN", "program": "dft", "energy_above_hull_meV_per_atom": 63, "magnetic_order": "none"}, "notes_on_the_results": {"notes": ["The free electrons' plasma energy is 6.07 eV (6.8 across c and 4.3 along c). The plasmon is given for light polarised across c, where the crystal conducts best. That polarisation's ε₁ first rises through zero at 3.32 eV, but with an ε₂ of 6.7 that is too damped to count as a plasmon. The lowest zero that is sharp, or has little loss, is the plasmon at 11.51 eV.", "Up to 8 eV, the mean ε₂ of the transitions between bands has local peaks of 53 at 0.9 eV and 9.6 at 3.8 eV. For light polarised across c, the ε₂ of the transitions between bands is already over 1 at 0.3 eV, the lowest energy that is looked at, so no onset is given. A clear window, in which it stays under 1 just above the plasmon, is looked for only where the plasmon lies under 5 eV.", "At 633 nm, depending on the polarisation, it reflects 80% across c and 74% along c, a contrast of 6 points.", "Between 0.5 and 5 eV, a small sphere of it in water absorbs with its most prominent peak at 3.17 eV, where its cross-section for each volume is 52 μm² per μm³ and ε is −5.1 + 5.3i for the polarisation that absorbs most. By 5 eV that cross-section has risen further, to 82. The sphere's plasmon needs ε₁ near −3.5 and a small ε₂.", "From 7.05 eV to 7.62 eV, ε₁ is negative for one polarisation and positive for another, and that is the widest of several such stretches. But to count as hyperbolic it has to be larger in size than ε₂ in both, and no such range is 0.05 eV wide. Within that stretch it comes nearest at 7.34 eV, where ε is −0.39 + 2.6i across c and 0.47 + 3.2i along c."]}, "run_times": {"this_property": ["r²SCAN single point with independent-particle optics (8 atoms, 400 k-points, 115 bands, k·p interpolation between the k-points): 57 s on 4 vCPUs (AMD EPYC)."]}}